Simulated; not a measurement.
{"formula": "Ca2PdGa", "space_group": "R3m", "property": "vacancy", "of": {"defect": "Ca vacancy", "site": ["Ca", "3a", 0, 0, 0], "charge": 0}, "method": {"name": "r²SCAN+rVV10 supercell, relaxed in a fixed cell", "program": "dft", "known_error": "In 25 pure metals the vacancy's energy was 0.3 eV from the measured one on average and up to 1.1 eV off; no alloy or metallic compound was checked, and of magnetic compounds only two oxides, whose O vacancies were 0.3 and 0.9 eV too high."}, "notes": ["It is in a supercell of 48 atoms that repeats every 11.4 Å.", "In the compound the chemical potential of Ca is at most its element's, and wherever it is lower, the vacancy costs less by as much.", "An element's sites are numbered in the order in which the structure lists them."], "caution": "Some of these results are doubtful; see the notes after them.", "structure": {"cell": {"a": 4.337, "c": 21.114}, "sites": [["Ca", "3a", 0, 0, 0], ["Ca", "3a", 0, 0, 0.174], ["Pd", "3a", 0, 0, 0.4195], ["Ga", "3a", 0, 0, 0.7541]], "relaxed_in": "r²SCAN+rVV10", "starting_structure": "a calculated one from the Alexandria database"}, "values": {"formation_energy_with_its_atom_put_in_its_element_eV": 2.05, "the_same_with_no_atom_moved_eV": 2.25, "element_as": "fcc Ca (space group Fm-3m)", "change_of_net_moment_muB": null}, "ground_state": {"method": "r²SCAN+rVV10", "program": "dft", "energy_above_hull_meV_per_atom": 103, "magnetic_order": "none"}, "notes_on_the_results": {"notes": ["Of the sites that DFT relaxed, the cheapest is Ca1. The energy with no atom moved is rough, since it adds the gain by relaxing as found on the relaxation's coarser k-points.", "Relaxing moves the nearest atoms: 3 Pd by 0.08 to 0.24 Å inwards; 3 Ga by 0.30 Å inwards on average; 1 Ca by 0.31 Å inwards.", "The final run's finer k-points raised the vacancy's energy by 0.10 eV, which is included. One Ca lies 7.4 Å away, about as far as the supercell reaches, yet its bond to one Pd, which is 5.3 Å from the defect, goes from 3.21 to 3.41 Å. So the distortion may be that of the defect and its copies together, and a lone one's may differ. A learned potential (PET-OMat) gave DFT its first guesses, and found no other low minimum by pushing the atoms around this vacancy. From the undistorted crystal, DFT reached the same energy. Also relaxed: Ca2 from its first guess, 0.01 eV higher (its largest move is Ga's 0.57 Å); Ca2 from a pushed guess, 0.22 eV higher (its largest move is Ga's 2.44 Å and its shortest new contact is Ga–Ga at 2.90 Å). Part of that comparison is only on the relaxation's coarser k-points.", "It came out with a moment of 0.7 μB, which isn't settled, since r²SCAN gives false moments to some non-magnetic metals."]}, "run_times": {"this_property": ["The learned potential PET-OMat, relaxations of a supercell with a vacancy (47 atoms, 2 defect positions): 36 s on 16 vCPUs (Intel Xeon).", "r²SCAN+rVV10 relaxation in a fixed cell, 11 runs (16 k-points): from 36 s (47 atoms, 5 steps) to 7.5 min (47 atoms, spin-polarised, 4 steps) on 16 vCPUs, summing to 33 min.", "r²SCAN+rVV10 single point, 15 runs: from 95 s to 16 min (both of those: 47 atoms, 16 k-points, spin-polarised) on 16 vCPUs, summing to 95 min.", "r²SCAN+rVV10 single point, 2 runs (4 atoms): 13 s (192 k-points) and 54 s (1,200 k-points) on 4 vCPUs (Intel Xeon).", "Together these used 34 vCPU-hours.", "Its runs, timed or not, include those on the perfect crystal, but not any shared ones behind its element's energy."]}}